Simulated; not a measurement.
{"formula": "Ge3Si13", "space_group": "P1", "property": "Seebeck coefficient against doping and temperature", "of": {"carriers": "electrons"}, "method": {"name": "Boltzmann equation at a constant relaxation time, on r²SCAN's bands with spin–orbit coupling", "program": "The DFT code and BoltzTraP2 26.3.1", "known_error": "In our tests on 18 doped crystals with gaps under 1 eV in r²SCAN, it missed 76 measured coefficients by 24 μV/K in the median, and nine in ten by under 100."}, "notes": ["BoltzTraP2 interpolated the bands from 562 k-points that symmetry leaves distinct, and misses further points near the edges by about 9 meV.", "Each mass is that of one parabolic band with as many electrons and the same conductivity or Seebeck coefficient. Those are of the electrons alone, and count the undoped crystal's own among them.", "The values without an axis are for grains of all orientations side by side. In so low a symmetry the axes are the conductivity's principal ones, which are found anew at each doping and temperature.", "While one sign of carrier conducts, the coefficient depends on how the relaxation time changes with energy, and not on its length. The second set of values has scattering in proportion to the density of states, which in doped crystals missed measurements by more, nearly always falling short, and sometimes had the wrong sign.", "The highest power factor is sought among the dopings of 10¹⁷ to 10²¹ per cm³ that give the coefficient the carriers' own sign, and leave the Fermi level within 0.5 eV of the gap.", "Doping only moves the Fermi level in the static crystal's bands, which is crude at 10²¹ per cm³. Phonon drag and polarons are left out, and whether the crystal can be so doped or so heated isn't calculated."], "caution": "Some of these results are doubtful; see the notes after them.", "values": {"net_doping_per_cm3": [1e+18, 1e+19, 1e+20, 1e+21], "seebeck_coefficient_microvolt_per_K": {"300 K": [-504, -308, -128, -38], "600 K": [-588, -395, -206, -71], "900 K": [-206, -431, -258, -100]}, "seebeck_coefficient_with_scattering_by_density_of_states_microvolt_per_K": {"300 K": [-445, -253, -85, -20], "600 K": [-528, -337, -150, -36], "900 K": [-120, -367, -199, -56]}, "seebeck_coefficient_by_axis_microvolt_per_K": {"best conducting": {"300 K": [-499, -303, -127, -41], "600 K": [-591, -399, -211, -76], "900 K": [-223, -439, -265, -104]}, "second": {"300 K": [-500, -305, -132, -34], "600 K": [-593, -401, -211, -65], "900 K": [-218, -433, -259, -92]}, "third": {"300 K": [-513, -316, -126, -41], "600 K": [-578, -386, -194, -75], "900 K": [-175, -420, -250, -105]}}, "conductivity_over_relaxation_time_1e18_per_ohm_m_s": {"300 K": [0.1, 0.99, 9.4, 61], "600 K": [0.087, 0.86, 8.2, 60], "900 K": [0.21, 0.78, 7.3, 57]}, "conductivity_over_relaxation_time_by_axis_1e18_per_ohm_m_s": {"best conducting": {"300 K": [0.11, 1.0, 9.7, 69], "600 K": [0.09, 0.89, 8.6, 68], "900 K": [0.22, 0.82, 7.8, 65]}, "second": {"300 K": [0.1, 1.0, 9.4, 66], "600 K": [0.089, 0.88, 8.5, 63], "900 K": [0.21, 0.8, 7.6, 59]}, "third": {"300 K": [0.093, 0.93, 9.2, 47], "600 K": [0.083, 0.81, 7.6, 48], "900 K": [0.19, 0.7, 6.4, 47]}}, "undoped_seebeck_coefficient_microvolt_per_K": {"600 K": -74, "900 K": -15}, "undoped_seebeck_coefficient_with_scattering_by_density_of_states_microvolt_per_K": {"600 K": 43, "900 K": 56}, "undoped_seebeck_coefficient_by_axis_microvolt_per_K": {"best conducting": {"600 K": -72, "900 K": -22}, "second": {"600 K": -92, "900 K": -38}, "third": {"600 K": -59, "900 K": 18}}, "undoped_conductivity_over_relaxation_time_1e18_per_ohm_m_s": {"600 K": 0.0096, "900 K": 0.19}, "undoped_conductivity_over_relaxation_time_by_axis_1e18_per_ohm_m_s": {"best conducting": {"600 K": 0.0099, "900 K": 0.2}, "second": {"600 K": 0.0097, "900 K": 0.19}, "third": {"600 K": 0.0092, "900 K": 0.18}}, "undoped_carriers_of_each_sign_per_cm3": {"600 K": 6e+16, "900 K": 1.3e+18}, "fermi_level_above_the_conduction_band_bottom_eV": {"300 K": [-0.08, -0.02, 0.06, 0.27], "600 K": [-0.23, -0.11, 0.03, 0.26], "900 K": [-0.35, -0.22, -0.03, 0.25]}, "conductivity_mass_in_electron_masses": {"300 K": [0.28, 0.28, 0.3, 0.46], "600 K": [0.33, 0.33, 0.34, 0.47], "900 K": [0.37, 0.37, 0.39, 0.49]}, "seebeck_mass_in_electron_masses": {"300 K": [1.1, 1.1, 1.1, 1.3], "600 K": [1.1, 1.1, 1.1, 1.2], "900 K": [1.1, 1.1, 1.1, 1.2]}, "highest_power_factor_over_relaxation_time_1e10_W_per_m_K2_s": {"300 K": 16, "600 K": 38, "900 K": 63}, "doping_at_that_power_factor_per_cm3": {"300 K": 7e+19, "600 K": 2e+20, "900 K": 4e+20}, "seebeck_coefficient_at_that_power_factor_microvolt_per_K": {"300 K": -152, "600 K": -150, "900 K": -148}, "gap_of_these_bands_eV": 0.72}, "structure": {"cell": {"a": 6.714, "b": 10.254, "c": 10.255, "alpha": 81.78, "beta": 70.9, "gamma": 83.74}, "sites": [["Ge", "1a", 0, 0, 0], ["Ge", "1a", 0.0008, 0.3736, 0.8759], ["Ge", "1a", 0.3724, 0.6059, 0.046], ["Ge", "1a", 0.5001, 0.8155, 0.062], ["Ge", "1a", 0.8728, 0.6735, 0.3581], ["Ge", "1a", 0.8739, 0.5506, 0.7305], ["Si", "1a", 0.0004, 0.2499, 0.2506], ["Si", "1a", -0.0003, 0.8787, 0.3754], ["Si", "1a", 0.0002, 0.755, 0.7478], ["Si", "1a", 0.0025, 0.498, 0.4966], ["Si", "1a", 0.3723, 0.8614, 0.2995], ["Si", "1a", 0.3725, 0.7369, 0.6708], ["Si", "1a", 0.3736, 0.1109, 0.5464], ["Si", "1a", 0.3746, 0.2329, 0.1717], ["Si", "1a", 0.3747, 0.4839, 0.4215], ["Si", "1a", 0.378, 0.9884, 0.9176], ["Si", "1a", 0.3794, 0.3597, 0.7941], ["Si", "1a", 0.4931, 0.6882, 0.4384], ["Si", "1a", 0.4962, 0.5636, 0.8082], ["Si", "1a", 0.499, 0.0631, 0.3134], ["Si", "1a", 0.5004, 0.1896, 0.9363], ["Si", "1a", 0.5008, 0.3127, 0.5613], ["Si", "1a", 0.5001, 0.4338, 0.1894], ["Si", "1a", 0.5002, 0.9393, 0.6854], ["Si", "1a", 0.8718, 0.1713, 0.857], ["Si", "1a", 0.8725, 0.0487, 0.2369], ["Si", "1a", 0.8722, 0.4203, 0.1126], ["Si", "1a", 0.8748, 0.2968, 0.4835], ["Si", "1a", 0.8739, 0.9249, 0.6084], ["Si", "1a", 0.8776, 0.7947, 0.982], ["Si", "1a", 0.9948, 0.6234, 0.1228], ["Si", "1a", 0.9994, 0.1264, 0.6239]], "relaxed_in": "r²SCAN", "starting_structure": "a calculated one from the Open Quantum Materials Database"}, "ground_state": {"method": "r²SCAN", "program": "dft", "energy_above_hull_meV_per_atom": 5, "magnetic_order": "none"}, "notes_on_the_results": {"notes": ["The undoped crystal's own electrons and holes change the coefficient by 10 μV/K or more up to 10¹⁹ per cm³ at 900 K, and the second set's often at heavier doping and lower temperature too. Those values hang on the gap, and on giving electrons and holes the same relaxation time. r²SCAN usually makes a gap too narrow. HSE06 gives these bands a gap of 1.07 eV.", "The bands have a gap of 0.72 eV, against a gap of 0.75 eV without spin–orbit coupling.", "Within 0.3 eV of their bottom, the conduction bands have minima at a point near k = (0.42, −0.17, 0.17) (2 valleys), at a point near k = (0.42, −0.25, 0.58) (2 valleys, 0.01 eV higher), at a point near k = (−0.17, 0.42, 0.25) (2 valleys, 0.01 eV higher), at the zone-boundary point k = (0.5, 0.5, 0.5) (one valley, 0.17 eV higher) and further off at other points. Here k is in the reciprocal axes of the conventional cell. Valleys with a barrier of under 15 meV between them count as one.", "The undoped values hang on the gap, and the coefficient above all on the assumption that electrons and holes have the same relaxation time. At 600 and 900 K the two sets disagree even in its sign, so the bands alone don't settle it. At 600 K they hold only for a perfect crystal, since a real one's defects can outnumber so few carriers. At 300 K the gap is too wide for the sums to give them.", "The remaining notes are on the crystal's structure and ground state.", "At its size, the gap in r²SCAN is typically 20 to 40% too narrow, by our tests, and can be under half the real one."]}, "run_times": {"this_property": ["r²SCAN+SOC single point with band energies, 5 runs (32 atoms, 40 k-points): from 4.2 min (bands at 38 k-points) to 13 min (bands at 144 k-points) on 16 vCPUs (Intel Xeon), summing to 43 min.", "BoltzTraP2, band interpolation and Boltzmann transport (32 atoms, 30 bands, 562 irreducible k-points): 10 s on 4 vCPUs (AMD EPYC).", "BoltzTraP2, band interpolation and search for valleys (32 atoms, 30 bands, 562 irreducible k-points): 6 s on 4 vCPUs (AMD EPYC).", "Together these used 12 vCPU-hours."]}}